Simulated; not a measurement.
{"title": "H(g) + CH₃* → CH₄(g), at a surface Si atom at a step's edge on otherwise H-covered 4H-SiC(000-1) with bilayer steps", "sort": "abstraction by a radical", "process": "epitaxy on 4H-SiC from the vapour, or its doping, pretreatment or contamination", "equation": "H(g) + CH₃* → CH₄(g)", "surface": "H-covered 4H-SiC(000-1) with bilayer steps: the face that ends in C, with a strip of the top bilayer, four zigzag chains wide, that runs along ⟨11-20⟩ and repeats every eight. The slab is two atomic layers thinner between the strips. The site is at the edge that ends in atoms with one dangling bond each. At the other edge, a top atom of Si is bonded to the lower terrace, and one of C bears two H. The terraces are far narrower than an off-axis wafer's, and only one of the polytype's two sorts of bilayer is on top. Each dangling bond bears H, except at the reacting site. The site is two neighbouring atoms of a step's edge (Si and Si), of which the first bears CH₃ and the second H. The step takes place at the first of those two atoms. In the equation, * marks a group on the surface.", "molecules": ["atomic hydrogen"], "series": [{"series": "abstraction by a radical, as the face changes (reaction: H(g) + CH₃* → CH₄(g); crystal: 4H-SiC; cover of the other sites: H; other atom's group: H)", "what_changes": "the face", "here": "(000-1) with bilayer steps, at a surface Si atom at a step's edge"}, {"series": "abstraction by a radical, as the reaction changes (crystal: 4H-SiC; face: (000-1) with bilayer steps; cover of the other sites: H; other atom's group: H; at a surface Si atom at a step's edge)", "what_changes": "the reaction", "here": "H(g) + CH₃* → CH₄(g)"}], "method": {"slab": "The slab has 6 atomic layers, and was built at the bulk's r²SCAN+rVV10 lattice constants. Its lowest two layers are held, as is the underside's ending of H. The top's reconstruction and cover were chosen, and weren't tested against others. For this record DFT relaxed all but the 96 held atoms of the slab's 235 (Si₈₀C₈₁H₇₄), in a periodic cell of 12.30 by 21.30 Å at 90° (2.62 nm²) that is 22.5 Å high.", "dft": "Plane-wave PAW DFT in our DFT code, with a cutoff of 510 eV (around which the plane waves fade out), the single k-point (0.25, 0.25), Gaussian smearing of 0.02 eV and a dipole correction. Each gas is one molecule in a box, at the same cutoff. Structures were converged on r²SCAN+rVV10's own forces, to 0.03 eV/Å unless a doubt says otherwise, by our optimiser, in which a learned potential only chooses the next point. Each energy is then a single point with a search for lower electronic states, magnetic ones included. The values in HSE06-D3(BJ), rev-vdW-DF2, RPBE and ωB97M-V are such single points on r²SCAN+rVV10's structures, and not those methods' own minima or saddles. RPBE has no dispersion term, so can put a state that dispersion binds, as it does a large adsorbed molecule, far too high.", "search": "The radical was set down by rule at the most open site, and the path was sought in DFT from there. That came after searches with a learned potential had given no path. Each saddle has a negative curvature in DFT, and was followed down on both sides. Another path, or another reaction altogether, may exist.", "clusters": "A value “on a cluster” is the slab's in ωB97M-V, plus the named method's less ωB97M-V's on C4H13Si, which is cut from each structure around the reacting atoms, with H on its 7 cut bonds. A gas is its own cluster. Those runs are our DFT code's, all-electron and scalar-relativistic, with the functionals in x2c-TZVPPall with added diffuse functions, and with no counterpoise correction. CCSD(T) is on restricted Hartree–Fock orbitals, with a frozen core and frozen natural orbitals, in x2c-TZVPPall, and MP2 adds the step to x2c-QZVPPall with diffuse functions, without extrapolating. Whatever the cluster leaves out, such as most of a molecule's binding by dispersion, stays the hybrid's. As a test of the cut, the change from r²SCAN+rVV10 to ωB97M-V in the barrier differs by 0.05 eV between cluster and slab, or 7% of that value.", "zero_point_terms": "They are harmonic, from the vibrations of 11 atoms at and around the reacting bonds, with all the others held. Each is for r²SCAN+rVV10's own states, and needn't suit a method whose value is between others.", "warnings": "The optimiser's points go through the program's interface for dynamics, which can warn of a trajectory's energy whenever the search jumps to an unrelated structure. A real change of electronic state at a given structure shows against its single point, and is then listed as a doubt."}, "known_errors": ["This sort of step missed our check against measurements. Against 3 measured activation energies for an H atom to take hydrogen from silicon or diamond, with zero-point terms added and the lowest of our mechanisms for each, r²SCAN+rVV10 was off by 0.15 eV on average (131% of their mean size), and too low in each. Most of that error is diamond's, as silicon has almost no barrier.", "On our structures, mostly of non-metals, VASP's single points repeated 133 of r²SCAN+rVV10's barriers to 0.008 eV on average (1% of their mean size), and 159 reaction energies to 0.012 eV (1%). A finer k-mesh moved such values by under 0.01 eV on average (under 1%), and by 0.17 eV at most.", "Energies are electronic ones, extrapolated to no smearing, with no zero-point, thermal or entropy terms and no spin–orbit coupling. They hold for this slab and coverage, and the slab's size wasn't varied for this case."], "reacting_bonds": {"site_and_mechanism": "the radical bonds to the C atom", "bonds_to_form": ["H236–C232"], "bonds_to_break": ["Si19–C232"]}, "outcome": "One saddle was found on the path.", "values": [{"quantity": "barrier", "definition": "The energy of the saddle less that of the path's start.", "eV": {"r²SCAN+rVV10": 0.79, "CCSD(T) on a cluster": 1.05, "HSE06-D3(BJ)": 0.89, "rev-vdW-DF2": 0.67, "RPBE": 0.61, "ωB97M-V": 1.04}, "agreement": "The slab's 4 methods with dispersion span 0.37 eV, or 47% of r²SCAN+rVV10's value.", "zero_point_term_to_add_eV": {"r²SCAN+rVV10": 0.05}}, {"quantity": "saddle's energy from the gas", "definition": "The energy of the saddle less that of the reactants apart. It's negative where the saddle lies below the gas's level.", "eV": {"r²SCAN+rVV10": 0.7, "CCSD(T) on a cluster": 1.05, "HSE06-D3(BJ)": 0.85, "rev-vdW-DF2": 0.57, "RPBE": 0.69, "ωB97M-V": 1.07}, "agreement": "The slab's 4 methods with dispersion agree on the sign, and span 0.50 eV, or 71% of r²SCAN+rVV10's value. RPBE, without dispersion, has the same sign as r²SCAN+rVV10.", "zero_point_term_to_add_eV": {"r²SCAN+rVV10": 0.07}}, {"quantity": "reverse barrier", "definition": "The energy of the saddle less that of the path's end.", "eV": {"r²SCAN+rVV10": 1.97, "CCSD(T) on a cluster": 2.19, "HSE06-D3(BJ)": 2.0, "rev-vdW-DF2": 1.95, "RPBE": 2.2, "ωB97M-V": 2.11}, "agreement": "The slab's 4 methods with dispersion span 0.16 eV, or 8% of r²SCAN+rVV10's value.", "zero_point_term_to_add_eV": {"r²SCAN+rVV10": -0.16}}, {"quantity": "largest rise", "definition": "Each method's own largest rise from one state to a later one, between the reactants and the products, among the states that it calculated. In r²SCAN+rVV10 it's from the path's start to the saddle.", "eV": {"r²SCAN+rVV10": 0.79, "CCSD(T) on a cluster": 1.05, "HSE06-D3(BJ)": 0.89, "rev-vdW-DF2": 0.67, "RPBE": 0.69, "ωB97M-V": 1.07}, "agreement": "The slab's 4 methods with dispersion span 0.40 eV, or 51% of r²SCAN+rVV10's value.", "zero_point_term_to_add_eV": {"r²SCAN+rVV10": 0.05}}, {"quantity": "adsorption energy", "definition": "The energy of the path's start less that of the reactants apart. It's negative where the gas binds, before it reacts. That state is only where the aimed path led.", "eV": {"r²SCAN+rVV10": -0.1, "CCSD(T) on a cluster": -0.01, "HSE06-D3(BJ)": -0.05, "rev-vdW-DF2": -0.1, "RPBE": 0.08, "ωB97M-V": 0.02}, "agreement": "The slab's 4 methods with dispersion lie on both sides of zero, and span 0.12 eV. RPBE, without dispersion, has the opposite sign to r²SCAN+rVV10.", "zero_point_term_to_add_eV": {"r²SCAN+rVV10": 0.02}}, {"quantity": "reaction energy", "definition": "The energy of the products apart less that of the reactants apart. It's negative where the step releases energy. The surface after was relaxed from this path's end, and may not be in its lowest form.", "eV": {"r²SCAN+rVV10": -1.15, "CCSD(T) on a cluster": -0.98, "HSE06-D3(BJ)": -0.98, "rev-vdW-DF2": -1.24, "RPBE": -1.58, "ωB97M-V": -0.89}, "agreement": "The slab's 4 methods with dispersion agree on the sign, and span 0.35 eV, or 30% of r²SCAN+rVV10's value. RPBE, without dispersion, has the same sign as r²SCAN+rVV10.", "zero_point_term_to_add_eV": {"r²SCAN+rVV10": 0.2}}, {"quantity": "reaction energy before anything leaves", "definition": "The energy of the path's end less that of the reactants apart.", "eV": {"r²SCAN+rVV10": -1.27, "CCSD(T) on a cluster": -1.14, "HSE06-D3(BJ)": -1.16, "rev-vdW-DF2": -1.38, "RPBE": -1.51, "ωB97M-V": -1.05}, "agreement": "The slab's 4 methods with dispersion agree on the sign, and span 0.33 eV, or 26% of r²SCAN+rVV10's value. RPBE, without dispersion, has the same sign as r²SCAN+rVV10.", "zero_point_term_to_add_eV": {"r²SCAN+rVV10": 0.23}}, {"quantity": "desorption energy of what leaves", "definition": "The energy of the products apart less that of the path's end. It includes the surface's relaxation afterwards, and no barrier to it was searched for.", "eV": {"r²SCAN+rVV10": 0.13, "CCSD(T) on a cluster": 0.16, "HSE06-D3(BJ)": 0.17, "rev-vdW-DF2": 0.14, "RPBE": -0.07, "ωB97M-V": 0.15}, "agreement": "The slab's 4 methods with dispersion agree on the sign, and span 0.04 eV, or 31% of r²SCAN+rVV10's value. RPBE, without dispersion, has the opposite sign to r²SCAN+rVV10.", "zero_point_term_to_add_eV": {"r²SCAN+rVV10": -0.03}}], "rate_constants": {"about": "log₁₀ of rates in s⁻¹ over one saddle at one site, by harmonic transition-state theory. Each takes its method's energies, and r²SCAN+rVV10's quantum vibrations of the atoms that the zero-point terms cover, with those under 50 cm⁻¹ raised to that. The spread is that of the methods with dispersion. It isn't the whole error, since tunnelling, other paths, anharmonic motion and the other atoms' entropy are left out. None is given where a barrier is too low for the theory, or from a molecule that the method binds by under 3kT. They haven't been checked against measurements, and aren't rates of growth or etching.", "tables": [{"of": "From the gas over the saddle. It's for a free site and an ideal gas at 1 Torr, and holds while adsorbed molecules mostly desorb again. None is given where they would mostly fill the site.", "rates": [{"celsius": 1100, "log10_per_second": {"r²SCAN+rVV10": 2.8, "CCSD(T) on a cluster": 1.5, "HSE06-D3(BJ)": 2.3, "rev-vdW-DF2": 3.3, "RPBE": 2.8, "ωB97M-V": 1.4}, "spread_in_decades": 1.9}, {"celsius": 1350, "log10_per_second": {"r²SCAN+rVV10": 3.2, "CCSD(T) on a cluster": 2.2, "HSE06-D3(BJ)": 2.8, "rev-vdW-DF2": 3.6, "RPBE": 3.3, "ωB97M-V": 2.1}, "spread_in_decades": 1.5}, {"celsius": 1600, "log10_per_second": {"r²SCAN+rVV10": 3.6, "CCSD(T) on a cluster": 2.6, "HSE06-D3(BJ)": 3.2, "rev-vdW-DF2": 3.9, "RPBE": 3.6, "ωB97M-V": 2.6}, "spread_in_decades": 1.3}]}]}, "states": {"about": "All of these are r²SCAN+rVV10's, unless a key names another method. An atom's number is its place in the cell, and a bonded neighbour is any atom within about 1.3 times the sum of the covalent radii, which at a saddle can be a mere contact. Energies count from the surface before the step, with any arriving gas far away. An imaginary wavenumber is from DFT's curvature along a direction that the optimiser's model gave, so its size is a lower limit. Stiff vibrations are the harmonic ones above 1300 cm⁻¹, of the atoms around the reacting bonds alone. Atoms' moments are Hirshfeld's. A slab's gap and edges are those of the whole thin slab at its k-points, surface states and underside included, so they aren't the material's own. Those points omit Γ, so they can overstate even the slab's gap, and serve only to compare states. Where a molecule has no bound empty level, its LUMO is a state of its box. The dipole is the whole cell's, and is positive where its positive end is on top.", "in_order": [{"state": "the surface before the step", "is": "a minimum", "lengths_Å": {"Si19–C232": 1.89}, "stiff_vibrations_per_cm": [1447, 1457, 2999, 2999, 3014, 3096, 3138], "bonded_neighbours_Å": {"Si19": "C3 1.87, C2 1.87, C232 1.89, C47 1.91", "C232": "H235 1.09, H233 1.09, H234 1.10, Si19 1.89"}, "bader_charges_e": {"Si19": 2.9, "C232": -0.72}, "gap_eV": {"r²SCAN+rVV10": 3.29, "HSE06-D3(BJ)": 3.89}, "band_edges_from_the_vacuum_eV": {"r²SCAN+rVV10": {"highest_filled": -4.52, "lowest_empty": -1.23}, "HSE06-D3(BJ)": {"highest_filled": -4.92, "lowest_empty": -1.02}}, "dipole_e_Å": 2.52}, {"state": "the arriving gas", "is": "an atom of H", "bonded_neighbours_Å": {"H236": "none"}, "bader_charges_e": {"H236": 0.0}, "moments_muB": {"molecule": 1.0, "H236": 1.0}}, {"state": "the path's start", "is": "a minimum", "energy_eV": -0.1, "lengths_Å": {"H236–C232": 3.22, "Si19–C232": 1.89}, "stiff_vibrations_per_cm": [1443, 1456, 2997, 2998, 3013, 3091, 3130], "bonded_neighbours_Å": {"Si19": "C2 1.87, C3 1.87, C232 1.89, C47 1.91", "C232": "H233 1.09, H235 1.09, H234 1.10, Si19 1.89", "H236": "none"}, "bader_charges_e": {"Si19": 2.9, "C232": -0.72, "H236": -0.01}, "moments_muB": {"cell": 1.0, "H236": 0.84}, "gap_eV": {"r²SCAN+rVV10": 1.69, "HSE06-D3(BJ)": 3.22}, "dipole_e_Å": 2.51}, {"state": "the saddle", "is": "a saddle", "energy_eV": 0.7, "lengths_Å": {"H236–C232": 1.51, "Si19–C232": 2.18}, "angles_deg": {"Si19–C232–H236": 171}, "imaginary_wavenumber_per_cm": 1192, "stiff_vibrations_per_cm": [1344, 1355, 3000, 3000, 3048, 3217, 3255], "bonded_neighbours_Å": {"Si19": "C2 1.87, C3 1.87, C47 1.90, C232 2.18", "C232": "H233 1.08, H235 1.08, H234 1.08, Si19 2.18", "H236": "none"}, "bader_charges_e": {"Si19": 2.5, "C232": -0.4, "H236": -0.11}, "moments_muB": {"cell": 1.0, "H236": 0.46, "Si19": 0.22}, "gap_eV": {"r²SCAN+rVV10": 1.83, "HSE06-D3(BJ)": 2.2}, "dipole_e_Å": 2.32}, {"state": "the path's end", "is": "a minimum", "energy_eV": -1.27, "lengths_Å": {"H236–C232": 1.09, "Si19–C232": 4.26}, "bonded_neighbours_Å": {"Si19": "C2 1.87, C3 1.87, C47 1.88", "C232": "H234 1.09, H236 1.09, H233 1.09, H235 1.09", "H236": "C232 1.09"}, "bader_charges_e": {"Si19": 2.15, "C232": 0.01, "H236": -0.01}, "moments_muB": {"cell": 1.0, "Si19": 0.56}, "gap_eV": {"r²SCAN+rVV10": 1.86, "HSE06-D3(BJ)": 2.3}, "dipole_e_Å": 2.49}, {"state": "the surface after the step", "is": "a minimum", "stiff_vibrations_per_cm": [3015, 3015], "bonded_neighbours_Å": {"Si19": "C3 1.87, C2 1.87, C47 1.88"}, "bader_charges_e": {"Si19": 2.14}, "moments_muB": {"cell": 1.0, "Si19": 0.58}, "gap_eV": {"r²SCAN+rVV10": 1.86, "HSE06-D3(BJ)": 2.3}, "band_edges_from_the_vacuum_eV": {"r²SCAN+rVV10": {"highest_filled": -3.77, "lowest_empty": -1.91}, "HSE06-D3(BJ)": {"highest_filled": -4.07, "lowest_empty": -1.77}}, "dipole_e_Å": 2.49}, {"state": "the leaving gas", "is": "a molecule of CH₄", "lengths_Å": {"H236–C232": 1.09}, "bonded_neighbours_Å": {"C232": "H235 1.09, H234 1.09, H233 1.09, H236 1.09", "H236": "C232 1.09"}, "bader_charges_e": {"C232": 0.02, "H236": 0.0}, "homo_lumo_gap_eV": {"r²SCAN+rVV10": 9.74, "HSE06-D3(BJ)": 10.18}}]}, "structures": {"about": "Positions in Å of the reacting groups and the atoms that hold them, with the vacuum along +z. The slab is periodic in its plane, so two bonded atoms may be printed a cell apart. The minima and saddles are r²SCAN+rVV10's.", "the path's start": "C2 4.60 9.75 13.12; C3 7.70 9.75 13.12; Si19 6.15 8.86 12.57; C47 6.15 8.86 10.67; C232 6.15 7.25 13.57; H233 7.04 6.64 13.45; H234 6.15 7.60 14.61; H235 5.27 6.63 13.45; H236 4.86 4.32 13.33", "the saddle": "C2 4.60 9.74 13.13; C3 7.69 9.74 13.12; Si19 6.15 8.86 12.54; C47 6.15 8.87 10.65; C232 6.12 7.10 13.83; H233 6.97 6.57 13.44; H234 6.27 7.78 14.67; H235 5.12 6.78 13.59; H236 6.08 6.03 14.90", "the path's end": "C2 4.61 9.73 13.13; C3 7.69 9.73 13.13; Si19 6.15 8.87 12.50; C47 6.15 8.88 10.62; C232 6.11 5.03 14.33; H233 6.94 4.81 13.65; H234 6.25 6.02 14.75; H235 5.17 5.00 13.78; H236 6.09 4.29 15.13"}, "run_times": ["relaxations with the learned potential PET-MAD and D3(BJ) (235 atoms): 48 s on 8 vCPUs (Intel Xeon).", "search for the step's paths with the learned potential PET-MAD and D3(BJ), 2 runs (236 atoms): 3,282 to 8,419 s each on 16 vCPUs (AMD EPYC).", "search for the lowest product with the learned potential PET-MAD and D3(BJ), 2 runs (236 atoms): 221 to 230 s each on 16 vCPUs (AMD EPYC).", "r²SCAN+rVV10 relaxation in our DFT code, with the learned potential PET-MAD choosing the steps, 3 runs (231 to 235 atoms): 102 to 429 s each on 16 vCPUs (AMD EPYC, Intel Xeon).", "r²SCAN+rVV10 single point in our DFT code, with a search for lower electronic states, 6 runs (231 to 236 atoms): 151 to 413 s each on 16 vCPUs (AMD EPYC, Intel Xeon, Intel Xeon 6975P-C).", "r²SCAN+rVV10 relaxation of a molecule in our DFT code, with the learned potential PET-MAD choosing the steps, 3 runs (1 to 5 atoms): 29 to 47 s each on 8 vCPUs (AMD EPYC, Intel Xeon).", "r²SCAN+rVV10 single point of a molecule in our DFT code, with a search for lower electronic states, 3 runs (1 to 5 atoms): 31 to 52 s each on 8 vCPUs (AMD EPYC, Intel Xeon).", "rev-vdW-DF2 single point of a molecule in our DFT code, with a search for lower electronic states, 3 runs (1 to 5 atoms): 10 to 22 s each on 8 vCPUs (AMD EPYC).", "RPBE single point of a molecule in our DFT code, with a search for lower electronic states, 3 runs (1 to 5 atoms): 7 to 16 s each on 8 vCPUs (AMD EPYC, Intel Xeon).", "HSE06-D3(BJ) single point of a molecule in our DFT code, with a search for lower electronic states, 3 runs (1 to 5 atoms): 8 to 31 s each on 8 vCPUs (AMD EPYC, Intel Xeon).", "ωB97M-V single point of a molecule in our DFT code, with a search for lower electronic states, 3 runs (1 to 5 atoms): 18 to 77 s each on 8 vCPUs (AMD EPYC, Intel Xeon).", "rev-vdW-DF2 single point in our DFT code, with a search for lower electronic states, 2 runs (231 to 235 atoms): 85 to 223 s each on 16 vCPUs (AMD EPYC).", "RPBE single point in our DFT code, with a search for lower electronic states, 2 runs (231 to 235 atoms): 76 to 144 s each on 16 vCPUs (AMD EPYC).", "HSE06-D3(BJ) single point in our DFT code, with a search for lower electronic states, 2 runs (231 to 235 atoms): 30 to 31 s each on one H200.", "ωB97M-V single point in our DFT code, with a search for lower electronic states, 2 runs (231 to 235 atoms): 75 to 95 s each on one H200.", "r²SCAN+rVV10 force constants by finite differences in our DFT code, 6 runs (231 to 236 atoms): 1,334 to 2,464 s each on 16 vCPUs (AMD EPYC, Intel Xeon).", "r²SCAN+rVV10 force constants by finite differences in our DFT code, 3 runs (1 to 5 atoms): 24 to 137 s each on 8 vCPUs (AMD EPYC, Intel Xeon).", "r²SCAN+rVV10 search for saddles and their ends in our DFT code, with the learned potential PET-MAD choosing the steps (236 atoms): 10,431 s on 16 vCPUs (Intel Xeon).", "rev-vdW-DF2 single points on 4 structures in our DFT code, with a search for lower electronic states (236 atoms): 1,294 s on 16 vCPUs (Intel Xeon).", "RPBE single points on 4 structures in our DFT code, with a search for lower electronic states (236 atoms): 676 s on 16 vCPUs (Intel Xeon 6975P-C).", "HSE06-D3(BJ) single points on 4 structures in our DFT code, with a search for lower electronic states (236 atoms): 102 s on one H100.", "ωB97M-V single points on 4 structures in our DFT code, with a search for lower electronic states (236 atoms): 337 s on one H100.", "single points of a molecule or a capped cluster in HSE06-D3(BJ), ωB97M-V, r²SCAN+rVV10, in a triple-zeta basis, in our DFT code, 7 runs (1 to 18 atoms): 3 to 22 s each on 8 vCPUs (AMD EPYC, Intel Xeon).", "CCSD(T) of a molecule or a capped cluster in a triple-zeta basis, with MP2 in a quadruple-zeta one, in our DFT code, 7 runs (1 to 18 atoms): 2 to 249 s each on 8 vCPUs (AMD EPYC, Intel Xeon)."]}